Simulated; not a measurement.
{"formula": "BiAsO3", "space_group": "P2_1/c", "property": "lattice thermal conductivity", "of": {"temperature_K": 300}, "method": {"name": "the phonons' Boltzmann equation with three-phonon, four-phonon and isotope scattering, and wave-like tunnelling between branches, on forces from r²SCAN", "program": "The DFT code, phono3py 4.13 and FourPhonon 1.3, with our own scripts for the force constants", "known_error": "In our tests near 300 K, some in PBEsol, crystals that were too anharmonic for this method or had imaginary modes came out at 0.3 to 4 times the measured value."}, "notes": ["The crystal is taken as perfectly ordered, and any mixing of its elements on one kind of site, as in a solid solution, would usually lower the conductivity, and greatly if their masses differ widely.", "An element's sites are numbered in the order in which the structure lists them.", "Wavevectors q are in the reciprocal axes of the conventional cell.", "The vibrations are calculated without spin–orbit coupling, which can shift them with such heavy atoms.", "The remaining notes are on the crystal's structure and ground state.", "With spin–orbit coupling a gap in r²SCAN is usually too narrow, so it needn't be nearer the real one than the gap without."], "caution": "Some of these results are doubtful; see the notes after them.", "values": {"conductivity_W_per_m_K": null}, "structure": {"cell": {"a": 6.751, "b": 7.445, "c": 7.624, "beta": 122.77}, "sites": [["Bi", "4e", 0.2151, 0.2107, 0.325], ["As", "4e", 0.2718, 0.6234, 0.1522], ["O", "4e", 0.0274, 0.7299, 0.5681], ["O", "4e", 0.2125, 0.0024, 0.8157], ["O", "4e", 0.4885, 0.2582, 0.1727]], "relaxed_in": "r²SCAN", "starting_structure": "a calculated one from the Alexandria database"}, "ground_state": {"method": "r²SCAN", "program": "dft", "energy_above_hull_meV_per_atom": 52, "magnetic_order": "none"}, "notes_on_the_results": {"notes": ["The conductivity isn't settled, since at 300 K the calculated widths of its phonons are on average 9.8% of their frequencies, and we trust this perturbation theory only up to 8%. The fitted force constants give no imaginary phonon.", "The solution itself came to 0.90 W/(m K), as a mean over directions. That and the figures below may be far off, and count as no values. In our tests, crystals that were too anharmonic mostly came out at 0.4 to 0.9 times their measured conductivities, but CuI at 4 times. The force constants were fitted to the forces in 70 randomly displaced supercells, with Born charges found by perturbation theory with r²SCAN.", "By direction, the solution came to 1.02 W/(m K) along a, 0.61 along b and 1.08 along c.", "The heat capacity is 2.08 MJ/(m³ K). In displacements as large as classical thermal motion's, the cubic forces are 16% of the harmonic ones. The strongest bonds set that figure, which says little of a loosely held atom. Over all the modes, most of which carry little heat, the phonons' widths are on average 9.8% of their frequencies. Four-phonon collisions make 21% of the scattering of those that carry the heat.", "Half of the heat is carried by phonons below 38 cm⁻¹, and nine tenths below 391, in a spectrum that reaches 784 and whose widest gap runs from 519 to 582. Half is carried by free paths of over 3.2 nm, in modes that hold 1.4% of the heat capacity. Half is carried by phonons that are faster than 1.7 km/s, and half by those that live longer than 2.4 ps. These medians follow whichever modes still carry the heat, so more scattering can raise them.", "By frequency, in steps of 100 cm⁻¹ from zero, the shares of the heat are 74, 10, 2, 5, 2, 1 and 4%, with 2% above 700. By branch, counted from the lowest at each wavevector, the first 6 carry 17, 26, 13, 4, 3 and 3%, and the other 54 together 35%.", "These are the 8 modes with the largest shares of the heat on this mesh of 343 wavevectors, each with its number of equivalent wavevectors, its frequency, speed and lifetime, and their joint share: branch 3 at q = (0, 1/7, 0), ×2, 14 cm⁻¹, 2.1 km/s, 30 ps, 3.0%; branch 1 at q = (0, 0, 1/7), ×2, 14 cm⁻¹, 1.9 km/s, 29 ps, 2.9%; branch 2 at q = (0, 1/7, 0), ×2, 14 cm⁻¹, 2.1 km/s, 26 ps, 2.8%; branch 2 at q = (0, 1/7, 1/7), ×4, 21 cm⁻¹, 2.1 km/s, 13 ps, 2.5%; branch 2 at q = (1/7, 1/7, −1/7), ×4, 19 cm⁻¹, 1.8 km/s, 16 ps, 2.4%; branch 2 at q = (1/7, 0, −1/7), ×2, 16 cm⁻¹, 2.0 km/s, 17 ps, 1.9%; branch 3 at q = (0, 1/7, 1/7), ×4, 30 cm⁻¹, 3.2 km/s, 3.4 ps, 1.6%; branch 4 at q = (1/7, 0, 0), ×2, 36 cm⁻¹, 3.5 km/s, 4.4 ps, 1.5%. The modes nearest Γ also stand for the longer waves that the mesh misses, so their shares, and those of the lowest frequencies, depend on the mesh. The four-phonon rates are sampled at random, so the lifetime and share of a mode that is scattered mostly that way can be far off.", "It would be 18% higher without four-phonon scattering, the same with one isotope of each element, and the same by relaxation times, which treat every collision as resisting the flow. Tunnelling between modes gives 42% of it, or 0.38 W/(m K), which is left out of the shares of the heat above. Our own correction for the longest sound waves, which phono3py's mesh samples poorly, gives 8% of the conductivity. In grains of 100 nm, whose walls scatter every phonon, it is 0.84 W/(m K), or 93% as much. That includes 0.38 W/(m K) of tunnelling, which was calculated again with the walls' scattering added to the modes' widths. Of the heat in those grains, tunnelling aside, half is carried below 42 cm⁻¹ and nine tenths below 478, and the lowest three branches carry 51%. With tunnelling, the conductivity within such a grain is 0.97 W/(m K) along a, 0.55 along b and 1.02 along c. Tunnelling isn't calculated again for the mean values without four-phonon scattering and with one isotope of each element, but is held at 0.38 W/(m K).", "By the fitted force constants, the lowest optical mode at Γ is 27 cm⁻¹, with 40% of its kinetic energy on O (21% on O3 and 11% on O1), 30% on Bi and 30% on As; and the lowest mode of the waves that double the cell, at q = (1/2, 1/2, 0), is 22 cm⁻¹, with 42% of its kinetic energy on Bi, 38% on O (26% on O3) and 20% on As. Under 40 cm⁻¹ the fit can be off by tens of cm⁻¹, and can hide a weak instability. A mode can be low because its atoms are heavy, so these shares needn't show which atom is held most loosely.", "At 300 K its phonons are strongly damped. Heat then also shifts their frequencies, which is left out, and can change the value by a third or more.", "A separate calculation of its harmonic spectrum, by frozen waves, found no imaginary mode at its own wavevectors.", "The remaining notes are on the crystal's structure and ground state.", "The crystal lies 52 meV per atom above another structure of this formula, one built by analogy with a form of SbAsO₃, in space group P2_1/c too but with its atoms arranged differently.", "Without spin–orbit coupling, a wide gap in r²SCAN of an oxide of Bi is typically within about 10% of the measured edge of absorption."]}, "run_times": {"this_property": ["Drawing of randomly displaced supercells: 2 s on 4 vCPUs (Intel Xeon).", "r²SCAN single point, 62 runs: from 8 s (100 atoms, 2 k-points) to 37 s (100 atoms, 2×2×2 k-mesh) on 16 vCPUs, summing to 14 min.", "r²SCAN single point, 12 runs: from 13 s to 28 s (both of those: 80 atoms, 2 k-points) on 4 vCPUs, summing to 4.5 min.", "r²SCAN DFPT permittivity and Born charges with their ground state (20 atoms, 48 k-points, further k-points of its own for the field's response): 29 s on 16 vCPUs (AMD EPYC).", "phono3py and FourPhonon, phonon Boltzmann transport with three-phonon scattering and randomly sampled four-phonon processes, after a fit of force constants to given forces (20 atoms, 343 three-phonon q-points): 5.8 min on 16 vCPUs (AMD EPYC).", "Together these used 5.8 vCPU-hours."]}}